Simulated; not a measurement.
{"formula": "Sr2InAl", "space_group": "Amm2", "property": "Bader charges", "method": {"name": "r²SCAN, with Bader's analysis of the density", "program": "our DFT code", "known_error": "In our tests on over 100 crystals, our DFT code's and VASP's mean charges of an element differed by 0.01 e in the median, and by about 0.3 e at most, in perchlorates, where our DFT code's match a calculation with all the electrons."}, "notes": ["A Bader charge is not an oxidation state: in a salt it's usually smaller, and in an alloy it also counts how the atoms share the space.", "Our own script averages the atoms' charges, and gives any maximum of the density on a bond between two like atoms of a non-metal or metalloid to those atoms.", "Electrons between the atoms, as in an electride, count as an atom's unless the density has a maximum there."], "structure": {"cell": {"a": 4.781, "b": 4.518, "c": 12.694}, "sites": [["Sr", "2a", 0, 0, 0], ["Sr", "2b", 0.5, 0, 0.293], ["In", "2a", 0, 0, 0.7107], ["Al", "2b", 0.5, 0, 0.5818]], "relaxed_in": "r²SCAN", "starting_structure": "a calculated one from the Alexandria database"}, "values": {"mean_charges_e": {"Sr": 1.3, "In": -1.57, "Al": -1.03}, "mean_basin_volumes_Å3": {"Sr": 23.7, "In": 47.9, "Al": 41.8}}, "ground_state": {"method": "r²SCAN", "program": "our DFT code", "energy_above_hull_meV_per_atom": 48, "magnetic_order": "none"}, "run_times": {"this_property": ["Our DFT code, r²SCAN single point with Bader charges (4 atoms, 1,512 k-points): 41 s on 4 vCPUs (AMD EPYC)."]}}